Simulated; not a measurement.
{"formula": "CaPd3In2", "space_group": "P6_3/mmc", "property": "Bader charges", "method": {"name": "r²SCAN, with Bader's analysis of the density", "program": "our DFT code", "known_error": "In our tests on over 100 crystals, our DFT code's and VASP's mean charges of an element differed by 0.01 e in the median, and by about 0.3 e at most, in perchlorates, where our DFT code's match a calculation with all the electrons."}, "notes": ["Sites are numbered by element in the order of the structure's list, and are given only where an element's atoms differ by 0.05 e or more.", "A Bader charge is not an oxidation state: in a salt it's usually smaller, and in an alloy it also counts how the atoms share the space.", "Our own script averages the atoms' charges, and gives any maximum of the density on a bond between two like atoms of a non-metal or metalloid to those atoms.", "Electrons between the atoms, as in an electride, count as an atom's unless the density has a maximum there."], "caution": "The crystal's structure or ground state is in some doubt; see the notes after the results.", "values": {"mean_charges_e": {"Ca": 1.41, "Pd": -0.76, "In": 0.44}, "charges_of_unlike_sites_e": {"Pd1": -0.58, "Pd2": -0.85}, "mean_basin_volumes_Å3": {"Ca": 13.2, "Pd": 21.5, "In": 19.3}}, "structure": {"cell": {"a": 4.595, "c": 12.707}, "sites": [["Ca", "2b", 0, 0, 0.25], ["Pd", "2a", 0, 0, 0], ["Pd", "4f", "1/3", "2/3", 0.1308], ["In", "4f", "1/3", "2/3", 0.5846]], "relaxed_in": "r²SCAN", "starting_structure": "a calculated one from the Open Quantum Materials Database"}, "ground_state": {"method": "r²SCAN", "program": "our DFT code", "energy_above_hull_meV_per_atom": 15, "magnetic_order": "none"}, "notes_on_the_results": {"notes": ["The remaining notes are on the crystal's structure and ground state.", "The crystal lies 15 meV per atom above another structure of this formula, one from our own calculations in space group P6mm."]}, "run_times": {"this_property": ["Our DFT code, r²SCAN single point with Bader charges (12 atoms, 484 k-points): 27 s on 4 vCPUs (AMD EPYC)."]}}